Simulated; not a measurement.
{"formula": "CaGa3(BO3)4", "space_group": "R32", "property": "band gap", "method": {"name": "HSE06, without phonons or spin–orbit coupling", "program": "dft", "known_error": "In our tests HSE06 and r²SCAN disagreed on which magnets are half-metals, as on Co₂MnSi and Co₂FeSi, and we have no test of one spin's gap against measurement."}, "notes": ["HSE06 exaggerates a metal's splitting of the spins, and can make a half-metal of one that really has no such gap, or no moments.", "The calculation keeps the crystal's symmetry, so it could miss a gap that needs orbitals or charges to order, or atoms to pair.", "The remaining notes are on the crystal's structure and ground state.", "Without a U, r²SCAN can turn an insulating oxide or halide with moments into a metal.", "r²SCAN can give a metal moments that are too large, or that the real one lacks, and can choose the wrong order."], "caution": "The crystal's structure or ground state is in some doubt; see the notes after the results.", "values": {"band_gap_eV": 0.0, "gap_of_one_spin_eV": 7.02, "sizes_of_the_largest_moments_within_atomic_spheres_μB": {"O": 0.1}}, "structure": {"cell": {"a": 9.446, "c": 7.543}, "sites": [["Ca", "3a", 0, 0, 0], ["Ga", "9d", 0.5528, 0, 0], ["B", "3b", 0, 0, 0.5], ["B", "9e", 0.4439, 0, 0.5], ["O", "9e", 0.5904, 0, 0.5], ["O", "9e", 0.8548, 0, 0.5], ["O", "18f", 0.0292, 0.2162, 0.1884]], "relaxed_in": "r²SCAN", "starting_structure": "a calculated one from the Alexandria database"}, "ground_state": {"method": "r²SCAN", "program": "dft", "energy_above_hull_meV_per_atom": 62, "band_gap_eV": 0.0, "magnetic_order": "ferromagnetic", "kind_of_order_is_decided_in_this_method": false}, "notes_on_the_results": {"notes": ["The bands touch, cross or nearly do, so any gap is under 0.05 eV.", "The band edges aren't followed once the gap has closed, so how far the bands overlap or have crossed is unknown.", "It is a half-metal in HSE06: the majority spin has a gap of 7.02 eV, with the Fermi level about 0.6 eV above the gap's lower edge.", "In r²SCAN it is a half-metal too.", "The remaining notes are on the crystal's structure and ground state.", "The magnetic order is undecided, since a rougher run with opposed spins, which are slight within the atomic spheres, ended near or below parallel spins and wasn't followed up.", "The ground state's Fermi level lies about 0.2 eV below a gap of about 5.4 eV, with 1 hole between them for every 20 atoms. A functional without exact exchange, or a high symmetry, can spread out a carrier that the real crystal traps."]}, "run_times": {"this_property": ["HSE06 single point with band energies (20 atoms, 100 k-points, bands at 9 k-points, spin-polarised): 1.9 min on 16 vCPUs (AMD EPYC)."]}}